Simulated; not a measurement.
{"series": "A metal's adatom takes a ligand from the terrace and desorbs (the metal and its face: Al on Al(111); the atoms of that element that it already has: 2; its other ligands, which are O atoms: 0; the atoms of that element on the cell's terrace: 9)", "what_changes": "the element that it takes", "about": "These values are gathered from the members' own records, and the series may have further members that aren't given here. A pair of members is compared in the methods that have both. The methods disagree on it if two put it in opposite orders, each by more than any stated margin, and it's otherwise too close to tell if one is within that margin. Signs are counted likewise. A percentage is null where the mean size is within the margin. Agreement between methods doesn't show that they're right.", "quantities": [{"quantity": "the reaction energy of the ligand's uptake, to the lowest adsorbed product found, in eV", "methods_and_checks": ["Plane-wave PAW DFT on slabs in the DFT code, with no zero-point terms. A learned potential proposed the structures, r²SCAN+rVV10 converged them, and any other method is a single point on those. This sort of step hasn't been checked against measurements. In a related check of 14 measured bonds of H, O, Cl and I atoms to metals, r²SCAN+rVV10 overbound by a mean 12% (28% in the four with a halogen), where RPBE erred by 5%. RPBE has no dispersion term, so can put a state that dispersion binds, as it does a large adsorbed molecule, far too high. The methods' agreement is therefore also counted without it."], "members": [{"member": "H", "note": "It counts from a form of the surface 0.11 eV below the prepared one.", "r²SCAN+rVV10": -0.6, "rev-vdW-DF2": -0.51, "RPBE": -0.57}, {"member": "F", "note": "Its own record lists a doubt. It counts from a form of the surface 0.47 eV below the prepared one.", "r²SCAN+rVV10": -0.86, "rev-vdW-DF2": -0.89, "RPBE": -1.0}], "agreement": {"margin": 0.03, "all methods but RPBE": {"on_each_member's_sign": {"agree": 2, "disagree": 0}, "on_each_pair's_order": {"agree": 1, "disagree": 0}}, "all methods": {"on_each_member's_sign": {"agree": 2, "disagree": 0}, "on_each_pair's_order": {"agree": 1, "disagree": 0}}, "rev-vdW-DF2 against r²SCAN+rVV10": {"on_each_member's_sign": {"agree": 2, "disagree": 0}, "on_each_pair's_order": {"agree": 1, "disagree": 0}, "mean_difference": 0.03, "mean_absolute_difference_as_percent_of_the_mean_size": 8.2, "mean_absolute_difference_in_changes_between_members_as_percent_of_their_mean_size": 46.2}, "RPBE against r²SCAN+rVV10": {"on_each_member's_sign": {"agree": 2, "disagree": 0}, "on_each_pair's_order": {"agree": 1, "disagree": 0}, "mean_difference": -0.055, "mean_absolute_difference_as_percent_of_the_mean_size": 11.6, "mean_absolute_difference_in_changes_between_members_as_percent_of_their_mean_size": 65.4}}}, {"quantity": "the desorption energy of the lowest adsorbed product found, in eV", "methods_and_checks": ["Plane-wave PAW DFT on slabs in the DFT code, with no zero-point terms. A learned potential proposed the structures, r²SCAN+rVV10 converged them, and any other method is a single point on those. This sort of step hasn't been checked against measurements. In a related check of 14 measured bonds of H, O, Cl and I atoms to metals, r²SCAN+rVV10 overbound by a mean 12% (28% in the four with a halogen), where RPBE erred by 5%. RPBE has no dispersion term, so can put a state that dispersion binds, as it does a large adsorbed molecule, far too high. The methods' agreement is therefore also counted without it."], "members": [{"member": "H", "r²SCAN+rVV10": 1.4, "rev-vdW-DF2": 1.2, "RPBE": 0.78}, {"member": "F", "note": "Its own record lists a doubt.", "r²SCAN+rVV10": 1.56, "rev-vdW-DF2": 1.42, "RPBE": 0.79}], "agreement": {"margin": 0.03, "all methods but RPBE": {"on_each_member's_sign": {"agree": 2, "disagree": 0}, "on_each_pair's_order": {"agree": 1, "disagree": 0}}, "all methods": {"on_each_member's_sign": {"agree": 2, "disagree": 0}, "on_each_pair's_order": {"agree": 0, "disagree": 0, "too_close_to_tell": 1}}, "rev-vdW-DF2 against r²SCAN+rVV10": {"on_each_member's_sign": {"agree": 2, "disagree": 0}, "on_each_pair's_order": {"agree": 1, "disagree": 0}, "mean_difference": -0.17, "mean_absolute_difference_as_percent_of_the_mean_size": 11.5, "mean_absolute_difference_in_changes_between_members_as_percent_of_their_mean_size": 37.5}, "RPBE against r²SCAN+rVV10": {"on_each_member's_sign": {"agree": 2, "disagree": 0}, "on_each_pair's_order": {"agree": 0, "disagree": 0, "too_close_to_tell": 1}, "mean_difference": -0.695, "mean_absolute_difference_as_percent_of_the_mean_size": 47.0, "mean_absolute_difference_in_changes_between_members_as_percent_of_their_mean_size": 93.8}}}, {"quantity": "the reaction energy, to the product in the gas, in eV", "methods_and_checks": ["Plane-wave PAW DFT on slabs in the DFT code, with no zero-point terms. A learned potential proposed the structures, r²SCAN+rVV10 converged them, and any other method is a single point on those. This sort of step hasn't been checked against measurements. In a related check of 14 measured bonds of H, O, Cl and I atoms to metals, r²SCAN+rVV10 overbound by a mean 12% (28% in the four with a halogen), where RPBE erred by 5%. RPBE has no dispersion term, so can put a state that dispersion binds, as it does a large adsorbed molecule, far too high. The methods' agreement is therefore also counted without it."], "members": [{"member": "H", "note": "It counts from a form of the surface 0.11 eV below the prepared one.", "r²SCAN+rVV10": 0.8, "rev-vdW-DF2": 0.69, "RPBE": 0.22}, {"member": "F", "note": "Its own record lists a doubt. It counts from a form of the surface 0.47 eV below the prepared one.", "r²SCAN+rVV10": 0.7, "rev-vdW-DF2": 0.53, "RPBE": -0.21}], "agreement": {"margin": 0.03, "all methods but RPBE": {"on_each_member's_sign": {"agree": 2, "disagree": 0}, "on_each_pair's_order": {"agree": 1, "disagree": 0}}, "all methods": {"on_each_member's_sign": {"agree": 1, "disagree": 1}, "on_each_pair's_order": {"agree": 1, "disagree": 0}}, "rev-vdW-DF2 against r²SCAN+rVV10": {"on_each_member's_sign": {"agree": 2, "disagree": 0}, "on_each_pair's_order": {"agree": 1, "disagree": 0}, "mean_difference": -0.14, "mean_absolute_difference_as_percent_of_the_mean_size": 18.7, "mean_absolute_difference_in_changes_between_members_as_percent_of_their_mean_size": 60.0}, "RPBE against r²SCAN+rVV10": {"on_each_member's_sign": {"agree": 1, "disagree": 1}, "on_each_pair's_order": {"agree": 1, "disagree": 0}, "mean_difference": -0.745, "mean_absolute_difference_as_percent_of_the_mean_size": 99.3, "mean_absolute_difference_in_changes_between_members_as_percent_of_their_mean_size": 330.0}}}]}